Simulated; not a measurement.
{"formula": "Mg2Pd3Al", "space_group": "Cmmm", "property": "Bader charges", "method": {"name": "r²SCAN, with Bader's analysis of the density", "program": "our DFT code", "known_error": "In our tests on over 100 crystals, our DFT code's and VASP's mean charges of an element differed by 0.01 e in the median, and by about 0.3 e at most, in perchlorates, where our DFT code's match a calculation with all the electrons."}, "notes": ["Sites are numbered by element in the order of the structure's list, and are given only where an element's atoms differ by 0.05 e or more.", "A Bader charge is not an oxidation state: in a salt it's usually smaller, and in an alloy it also counts how the atoms share the space.", "Our own script averages the atoms' charges, and gives any maximum of the density on a bond between two like atoms of a non-metal or metalloid to those atoms.", "Electrons between the atoms, as in an electride, count as an atom's unless the density has a maximum there."], "values": {"mean_charges_e": {"Mg": 1.59, "Pd": -1.64, "Al": 1.74}, "charges_of_unlike_sites_e": {"Pd1": -1.68, "Pd2": -1.62}, "mean_basin_volumes_Å3": {"Mg": 5.5, "Pd": 24.4, "Al": 7.2}}, "structure": {"cell": {"a": 4.352, "b": 13.065, "c": 6.412}, "sites": [["Mg", "2a", 0, 0, 0], ["Mg", "2d", 0, 0, 0.5], ["Mg", "4i", 0, 0.3338, 0], ["Pd", "4l", 0, 0.5, 0.2605], ["Pd", "8n", 0, 0.1711, 0.2674], ["Al", "4j", 0, 0.3357, 0.5]], "relaxed_in": "r²SCAN", "starting_structure": "a calculated one from the Alexandria database"}, "ground_state": {"method": "r²SCAN", "program": "our DFT code", "energy_above_hull_meV_per_atom": 0, "magnetic_order": "none"}, "run_times": {"this_property": ["Our DFT code, r²SCAN single point with Bader charges (12 atoms, 480 k-points): 48 s on 4 vCPUs (AMD EPYC)."]}}